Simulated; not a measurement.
{"formula": "Pd5PtAg4", "space_group": "P4/mmm", "property": "magnetic ground state among collinear orders", "method": {"name": "r²SCAN", "program": "dft", "known_error": "On metals with no moment on V to Ni or in an f shell in our tests, it told rightly whether a magnet has a net moment or is an antiferromagnet in 4 of 7, gave moments to 7 of 18 that have no magnetic order, and made weak magnets' moments several times too large. Its competing phases and elements may have used any of our builds. Put on one zero, their energies agreed within 0.13 meV per atom in nine of ten, but about one magnetic run in fifty ended in another state."}, "notes": ["The moments are spins alone, and a site's is that within a sphere whose radius is about 0.4 of its atom's shortest bond.", "A label such as Pd3 counts that element's sites, in the structure's order.", "The values with spin–orbit coupling rest on a further run, with no atom moved and the spins started along c. All the others leave it out.", "The magnetic orders were compared without spin–orbit coupling, which is strong on Pt, and can change which is lowest."], "caution": "Some of these results are doubtful; see the notes after them.", "structure": {"cell": {"a": 2.806, "c": 20.079}, "sites": [["Pd", "1a", 0, 0, 0], ["Pd", "2g", 0, 0, 0.2017], ["Pd", "2g", 0, 0, 0.4041], ["Pt", "1d", 0.5, 0.5, 0.5], ["Ag", "2h", 0.5, 0.5, 0.1009], ["Ag", "2h", 0.5, 0.5, 0.3024]], "relaxed_in": "r²SCAN", "starting_structure": "a calculated one from the Alexandria database"}, "values": {"magnetic_order": "ferromagnetic", "kind_of_order_is_decided_in_this_method": false, "net_moment_μB_per_formula_unit": 0.93, "magnetisation_T": 0.068, "site_moments_μB": {"Pd3": 0.29, "Pt": 0.38}, "spin_polarisation_at_fermi_level_percent": -32, "with_spin_orbit": {"sizes_of_spin_moments_μB": {"Pd": {"from": 0.01, "to": 0.16}, "Pt": 0.21}, "net_spin_moment_μB_per_formula_unit": 0.59}, "without_it_on_the_same_k_points": {"sizes_of_spin_moments_μB": {"Pd": {"from": 0.02, "to": 0.28}, "Pt": 0.37}, "net_spin_moment_μB_per_formula_unit": 1.01}, "list_of_orders": [{"order": "spins opposed in all of the Pd3–Pd3 pairs at 16.23 Å", "energy_meV_per_magnetic_atom": -0.2}, {"order": "parallel spins", "energy_meV_per_magnetic_atom": 0}, {"order": "no moments", "energy_meV_per_magnetic_atom": 12.3}]}, "ground_state": {"method": "r²SCAN", "program": "dft", "energy_above_hull_meV_per_atom": 22}, "notes_on_the_results": {"notes": ["By their coarse meshes of k-points, the list's energies can be several meV off.", "The polarisation is averaged over about 0.1 eV, and is negative since it favours the minority spin.", "The magnetic order is undecided, since the lowest states are too close to rank with confidence. One of them has opposed spins and no net moment, and the values are for another. DFT often gives a metal weak moments that the real one lacks, so this one's may not be real.", "This is the lowest state found from 15 collinear starts. The list's distances and energies, per magnetic atom, are from rougher runs with fewer k-points, on the structure relaxed from parallel spins. With the two compared states relaxed and with the full k-points, the best other state lies 0.3 meV per magnetic atom higher. The atoms that count as magnetic here are 2/5 of the Pd and all of the Pt."]}}